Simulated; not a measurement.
{"formula": "Cs2Sb4O11", "space_group": "C2/m", "property": "refractive index and optical absorption", "method": {"name": "r²SCAN by independent particles, moved to HSE06's gap, without excitons, local fields, phonons or spin–orbit coupling", "program": "dft", "known_error": "In our tests on 54 crystals with direct gaps over 1.2 eV, it missed the refractive index measured below the gap by 3% on average, while Abbe numbers were about a quarter too high, and absorption near the edge was often only half the measured."}, "notes": ["If p, d or f levels of Sb form a band edge, spin–orbit coupling mixes them, which can brighten a weak or forbidden transition, though not one that parity forbids, and can shrink the spread between polarisations.", "The onsets share the error of HSE06's gap. In our tests on 31 oxides and halides of Zn, Cd, Ga, In, Ge, Sn or Sb, HSE06's gap was nearly always narrower than the measured one, by 0.55 eV on average.", "The remaining notes are on the crystal's structure and ground state.", "The gap in r²SCAN is typically 20 to 30% too narrow, by our tests."], "structure": {"cell": {"a": 19.755, "b": 7.665, "c": 7.335, "beta": 96.34}, "sites": [["Cs", "4i", 0.0051, 0, 0.2508], ["Cs", "4i", 0.2265, 0, 0.0033], ["Sb", "4i", 0.4239, 0, 0.381], ["Sb", "4i", 0.4288, 0, 0.8991], ["Sb", "8j", 0.1742, 0.2444, 0.44], ["O", "4g", 0, 0.332, 0], ["O", "4i", 0.1598, 0, 0.3734], ["O", "4i", 0.3335, 0, 0.4875], ["O", "4i", 0.3847, 0, 0.1282], ["O", "4i", 0.4773, 0, 0.6532], ["O", "8j", 0.0905, 0.2491, 0.5736], ["O", "8j", 0.1268, 0.3032, 0.1968], ["O", "8j", 0.2385, 0.2152, 0.6644]], "relaxed_in": "r²SCAN", "starting_structure": "a measured one from the Crystallography Open Database"}, "values": {"refractive_index_at_long_wavelengths": 1.8, "electronic_permittivity": 3.24, "refractive_index_at_589_nm": 1.83, "refractive_index_at_589_nm_by_polarisation": {"at 21° from c": 1.82, "along b": 1.83, "at 27° from a": 1.84}, "birefringence_at_long_wavelengths": 0.021, "birefringence_at_589_nm": 0.022, "abbe_number": 38, "onset_of_direct_absorption_at_1_per_μm_eV": 4.38, "onset_above_band_gap_eV": 0.58, "onset_of_direct_absorption_at_10_per_μm_eV": 5.03, "direct_absorption_at_589_nm_per_μm": 0, "efficiency_of_an_ideal_solar_cell_0.5_μm_thick_by_direct_absorption_percent": 0.0}, "ground_state": {"method": "r²SCAN", "program": "dft", "energy_above_hull_meV_per_atom": 0, "magnetic_order": "none"}, "notes_on_the_results": {"notes": ["Every transition is moved up by 1.08 eV, which makes the least direct gap 3.84 eV, as in HSE06. The band gap in HSE06 is 3.80 eV, and without phonons nothing is absorbed between the two.", "The transition across r²SCAN's least direct gap, at Γ, is forbidden or nearly so: its Kane energy 2|p|²/m is under 0.01 eV. The first transition at that point whose mean Kane energy is 1 eV or more lies 0.54 eV higher.", "Direct absorption that is under 1 per μm, but can still matter in a thick piece, begins at the least direct gap of 3.84 eV.", "Some polarisation reaches 1 per μm at 4.35 eV, and at 4.64 eV all of them do, a spread of 0.29 eV. The first polarisation lies along b and the last at 23° from a, 90° apart.", "Up to 11 eV, the mean ε₂, smoothed by 0.1 eV, has peaks of 1.3 at 5.6 eV and 3.8 at 10.6 eV."]}, "run_times": {"this_property": ["HSE06 single point with band energies (34 atoms, 24 k-points, bands at 5 k-points): 44 s on 32 vCPUs (AMD EPYC).", "r²SCAN single point with independent-particle optics (34 atoms, 36 k-points, 257 bands, k·p interpolation between the k-points): 39 s on 16 vCPUs (AMD EPYC).", "r²SCAN single point with independent-particle optics (34 atoms, 36 k-points, 1 k-point for the optics, 56 empty bands): 23 s on 16 vCPUs (AMD EPYC).", "Together these used 40 vCPU-minutes."]}}